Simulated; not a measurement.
{"formula": "GaZr4S8", "space_group": "R-3m", "property": "relaxed structure and formation energy", "method": {"name": "r²SCAN+rVV10", "program": "dft"}, "notes": ["A learned potential took the relaxation's first steps, and DFT finished it. No distortion of lower symmetry was looked for, except any that an order of spins or orbitals brings, so the crystal may be unstable against one.", "The hull is built from a list of measured and predicted phases of these elements, in the same method. Most of those were relaxed by a learned potential and then loosely by DFT, which in a few left the potential's cell as it was.", "In our tests the cohesive energies of 22 transition metals missed by 0.4 eV per atom on average, and a compound carries its elements' errors in proportion.", "The states at the Fermi level are averaged over about 0.1 eV.", "A label such as Zr1 counts that element's sites, in the structure's order."], "structure": {"cell": {"a": 7.251, "c": 19.634}, "sites": [["Ga", "3a", 0, 0, 0], ["Zr", "3b", 0, 0, 0.5], ["Zr", "9d", 0.5, 0, 0.5], ["S", "6c", 0, 0, 0.2417], ["S", "18h", 0.1656, 0.8344, 0.0895]], "relaxed_in": "r²SCAN+rVV10", "before_relaxation": {"source": "a calculated one from the Alexandria database", "space_group": "R-3m", "cell": {"a": 7.301, "c": 21.162}, "sites": [["Ga", "3a", 0, 0, 0], ["Zr", "3b", 0, 0, 0.5], ["Zr", "9d", 0.5, 0, 0.5], ["S", "6c", 0, 0, 0.2367], ["S", "18h", 0.1666, 0.8334, 0.095]]}}, "values": {"formation_energy_eV_per_atom": -1.62, "energy_above_hull_meV_per_atom": 57, "cohesive_energy_eV_per_atom": 5.59, "band_gap_eV": 0.0, "states_at_fermi_level_per_eV_per_atom": 0.3, "unenhanced_sommerfeld_coefficient_mJ_per_K2_per_mol_of_atoms": 0.71, "density_g_per_cm3": 3.85, "volume_Å3_per_atom": 22.93, "magnetic_order": "none", "dimensions_of_bonding": 3, "is_polar": false, "nearest_neighbours_Å": {"Zr–S": 2.56, "Ga–S": 2.72}, "neighbours": {"Ga": "6 S at 2.72 Å [GaS₆ octahedron, angles 83 to 97°]", "Zr1": "6 S at 2.59 Å [ZrS₆ octahedron]", "Zr2": "6 S (2 at 2.56 and 4 at 2.58 Å) [ZrS₆ octahedron]", "S1": "3 Zr at 2.56 Å", "S2": "3 Zr (2 at 2.58 and 1 at 2.59 Å) and 1 Ga at 2.72 Å"}, "shortest_distances_of_other_pairs_Å": {"Zr–Zr": 3.63, "Ga–Zr": 3.88}, "lowest_mixture_of_other_formulas": [{"formula": "Zr5S8", "space_group": "R-3m", "share_of_atoms": 0.5, "formation_energy_eV_per_atom": -1.872, "structure_is_by_analogy": true}, {"formula": "ZrS2", "space_group": "P-3m1", "share_of_atoms": 0.346, "formation_energy_eV_per_atom": -1.796, "structure_is_from": "the Materials Project"}, {"formula": "GaS", "space_group": "P6_3/mmc", "share_of_atoms": 0.154, "formation_energy_eV_per_atom": -0.774, "structure_is_from": "the Materials Project"}], "energy_above_that_mixture_meV_per_atom": 57}, "notes_on_the_results": {"notes": ["Through its 6 S, Ga shares edges with 6 Zr, and corners with 6 Zr. Through its 6 S, Zr1 shares edges with 6 Zr, and corners with 6 Ga. Through its 6 S, Zr2 shares edges with 2 Ga and 6 Zr.", "The formation energy is relative to α-Ga, ω-Zr (lower in r²SCAN+rVV10 than its usual form) and orthorhombic S₈.", "Another structure of this formula, one built by analogy with a form of GaTi₄S₈, in space group F-43m, lies 15 meV per atom below the crystal. That structure has a formation energy of −1.634 eV per atom and 21.7 Å³ per atom, and is listed with 13 atoms in its primitive cell. On its own mesh of k-points, that structure's gap is zero in r²SCAN+rVV10.", "No lower state came from starting with parallel spins."], "on_the_method": {"known_error": "On compounds with a large volume per atom in our tests, it missed measured formation enthalpies by 0.06 eV per atom and volumes by 1.7% on average. Its competing phases and elements may have used any of our builds. Put on one zero, their energies agreed within 0.13 meV per atom in nine of ten, but about one magnetic run in fifty ended in another state."}}, "run_times": {"relaxation_and_ground_state": ["The learned potential PET-MAD, first guess at the structure, which DFT may not use (13 atoms): 13 s on 4 vCPUs (AMD EPYC).", "r²SCAN+rVV10 single point, 2 runs (13 atoms): 8 s (5×5×5 k-mesh, light settings) and 12 s (3×3×3 k-mesh, spin-polarised) on 4 vCPUs (AMD EPYC).", "r²SCAN+rVV10 single point, 2 runs (13 atoms, 5×5×5 k-mesh, spin-polarised, light settings): 6 s each on 16 vCPUs (AMD EPYC).", "r²SCAN+rVV10 relaxation, 4 runs (13 atoms): from 6 s (5×5×5 k-mesh, 2 steps) to 21 s (5×5×5 k-mesh, spin-polarised, 7 steps) on 16 vCPUs (AMD EPYC), summing to 56 s.", "r²SCAN+rVV10 single point with band energies (13 atoms, 196 k-points, bands at 101 k-points): 12 s on 16 vCPUs (AMD EPYC).", "Together these used 24 vCPU-minutes."]}}